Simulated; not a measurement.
{"material": "amorphous Dy₀.₈Al₀.₂O₁.₅ on GaN", "family": "amorphous insulators on GaN and silicon carbide", "design": {"channel": "GaN", "host": "Dy", "guest": "Al", "share": 0.2, "nitrogen": 0}, "what": "one cell of amorphous Dy₀.₈Al₀.₂O₁.₅", "formula": "Al8Dy32O60", "method": "Quenched from the melt with the learned potential PET-MAD, which also gave the vibrations, and relaxed with its cell in r²SCAN (our DFT code). The gap with vibrations is from one snapshot, so its difference from the gap at rest is noisy. A gap is at Γ. It passes over one filled level for every 20 anions, and up to as many empty ones that are spread over fewer than ten atoms. The optical permittivity is from r²SCAN in VASP.", "check_against_measurements": {"summary": "Barriers for holes were compared with 18 photoemission values from three groups, mostly of simple oxides on GaN. A change of insulator within one group's values was 0.63 eV off, against 1.03 eV for predicting no change, but among the metal oxides alone it was hardly better than predicting no change. Barriers for electrons failed the same check (1.6 eV off, no better than no change), and oxynitrides, the interface's own dipole and the other properties are unchecked.", "properties": {"barrier for holes": {"bar": "missed, with an error in a change of 0.63 eV, where 0.5 was allowed and predicting no change gives 1.03", "least_change_taken_as_resolved": "0.65 eV"}}, "failed": {"barrier for electrons": "an error in a change of 1.63 eV, against a bar of 0.50 and 1.60 for predicting no change"}}, "known_limit": "Against 12 measured cases on GaN and SiC, ten of this method's conduction edges were within about 0.8 eV, as often high as low. MgO's was about 3 eV too low, and that of an oxide of Al and Ti 1.5 eV too high. So a change in the barrier for electrons between insulators was no better than predicting none. Where our DFT code holds a lanthanide's 4f shell in the core, it uses pslibrary's PAW files with an added f projector. That projector was set by agreement with VASP, so a repeat in VASP isn't wholly independent.", "caveats": ["The learned potential treated Dy as Y. DFT has Dy with its 4f shell in the core, so the edges leave out any 4f levels.", "By our own rule, a cell is partly crystallised if its cations' strongest Bragg peak is over half a perfect crystal's. Glassy ones have 0.15 to 0.4 of it, and some lie between.", "The hybrid's gaps of these glasses can miss those of real films by about 2 eV either way. Silica's is 9.9 eV against a measured 8.9 (Afanas'ev and Stesmans, 2000), and MgO's barriers on GaN are 2.3 eV for holes and 0.1 for electrons, against a measured 1.2 and 2.8 (Supardan and colleagues, 2019)."], "quench_ps": 14.1, "partly_crystallised": false, "density_g_cm3": 7.24, "optical_permittivity_zz": 3.528, "gap_ev": {"r2scan": 3.951, "hse06": 4.94, "dielectric_dependent_pbe0": 5.971, "dielectric_dependent_pbe0_with_vibrations": 5.582}, "cations": {"Al": {"anions_around": 4.125, "median_bond_angstrom": 1.769}, "Dy": {"anions_around": 6.156, "median_bond_angstrom": 2.282}}, "largest_force_left_ev_angstrom": 0.026, "structure_from_learned_potential": {"lattice_angstrom": [[11.391, 0.0, 0.0], [0.0, 11.391, 0.0], [0.0, 0.0, 11.391]], "sites_fractional": [["Al", 0.7805, 0.3793, 0.1796], ["Dy", 0.4798, 0.8523, 0.3832], ["Al", 0.3254, 0.1277, 0.5814], ["Dy", 0.6639, 0.806, 0.8264], ["Dy", 0.4451, 0.0409, 0.0193], ["O", 0.4081, 0.8495, 0.0004], ["O", 0.5951, 0.8936, 0.2332], ["Dy", 0.5156, 0.3379, 0.9883], ["O", 0.3991, 0.2511, 0.6468], ["O", 0.391, 0.6796, 0.273], ["O", 0.1401, 0.3912, 0.9462], ["O", 0.0821, 0.0497, 0.3573], ["O", 0.8696, 0.4201, 0.0609], ["Dy", 0.5213, 0.1299, 0.7576], ["O", 0.0783, 0.9286, 0.8999], ["O", 0.2797, 0.7009, 0.812], ["O", 0.1113, 0.1615, 0.8565], ["O", 0.6017, 0.9596, 0.4899], ["Dy", 0.7505, 0.5802, 0.023], ["O", 0.4916, 0.548, 0.6241], ["Dy", 0.7543, 0.0321, 0.9631], ["O", 0.0994, 0.6667, 0.9641], ["Al", 0.0547, 0.6585, 0.1104], ["O", 0.564, 0.6194, 0.9573], ["Dy", 0.3288, 0.8389, 0.6743], ["O", 0.6813, 0.6608, 0.1871], ["Dy", 0.042, 0.0436, 0.7002], ["Dy", 0.6439, 0.0965, 0.2314], ["O", 0.1527, 0.4082, 0.6874], ["O", 0.2191, 0.2429, 0.2477], ["O", 0.9359, 0.9421, 0.5762], ["O", 0.8272, 0.9107, 0.8257], ["O", 0.2386, 0.0156, 0.0515], ["Dy", 0.2573, 0.2839, 0.7989], ["O", 0.1594, 0.7677, 0.1587], ["Dy", 0.5318, 0.7515, 0.1016], ["Dy", 0.7802, 0.8708, 0.5071], ["Dy", 0.2488, 0.0512, 0.2474], ["O", 0.8939, 0.8136, 0.3668], ["O", 0.8116, 0.0077, 0.1531], ["Dy", 0.7762, 0.2791, 0.735], ["O", 0.7925, 0.6493, 0.8501], ["O", 0.9901, 0.3033, 0.3468], ["O", 0.9459, 0.2414, 0.6039], ["O", 0.7859, 0.0907, 0.411], ["Dy", 0.2252, 0.8193, 0.9776], ["Dy", 0.8403, 0.5768, 0.6737], ["Dy", 0.7921, 0.8206, 0.1964], ["O", 0.3975, 0.0162, 0.6571], ["O", 0.6939, 0.8266, 0.0176], ["Dy", 0.0701, 0.8771, 0.4537], ["O", 0.6097, 0.152, 0.0494], ["O", 0.2115, 0.4269, 0.4162], ["Dy", 0.0459, 0.5111, 0.3731], ["O", 0.3204, 0.1438, 0.4296], ["O", 0.6434, 0.4285, 0.1255], ["O", 0.5852, 0.992, 0.8682], ["O", 0.7832, 0.2388, 0.233], ["O", 0.715, 0.724, 0.6284], ["Dy", 0.4443, 0.5933, 0.8152], ["Dy", 0.8259, 0.3077, 0.4421], ["Dy", 0.3419, 0.5684, 0.4494], ["O", 0.2841, 0.8855, 0.3386], ["O", 0.0934, 0.5319, 0.186], ["O", 0.1655, 0.6767, 0.3955], ["O", 0.9097, 0.7061, 0.0863], ["Al", 0.6506, 0.1047, 0.4862], ["Dy", 0.9717, 0.2971, 0.9517], ["Dy", 0.1423, 0.2385, 0.4393], ["Dy", 0.4132, 0.2739, 0.3066], ["O", 0.5084, 0.7599, 0.724], ["O", 0.7294, 0.4141, 0.5871], ["O", 0.005, 0.6589, 0.7329], ["O", 0.6017, 0.3187, 0.8058], ["O", 0.4377, 0.0975, 0.2103], ["O", 0.1621, 0.9096, 0.6197], ["O", 0.4002, 0.1854, 0.9036], ["O", 0.9207, 0.4104, 0.7783], ["O", 0.0251, 0.1452, 0.0778], ["Dy", 0.946, 0.7717, 0.8764], ["Al", 0.5562, 0.6917, 0.5871], ["Al", 0.008, 0.3768, 0.6503], ["Dy", 0.6235, 0.5428, 0.3172], ["O", 0.479, 0.438, 0.4051], ["O", 0.846, 0.1742, 0.8738], ["O", 0.6585, 0.1728, 0.6221], ["O", 0.3981, 0.7422, 0.5275], ["O", 0.3955, 0.371, 0.1383], ["O", 0.9579, 0.4755, 0.5403], ["Dy", 0.9359, 0.1228, 0.2493], ["Al", 0.2486, 0.7462, 0.2824], ["O", 0.3645, 0.4345, 0.8694], ["Al", 0.1108, 0.0643, 0.976], ["Dy", 0.5436, 0.3664, 0.5846], ["Dy", 0.211, 0.3884, 0.1246], ["Dy", 0.1429, 0.5545, 0.8168], ["O", 0.581, 0.2124, 0.3986], ["O", 0.5993, 0.6973, 0.4334], ["O", 0.1803, 0.1602, 0.6223], ["O", 0.7956, 0.4594, 0.3172]]}, "structure_after_r2scan": {"lattice_angstrom": [[11.474, -0.084, -0.072], [-0.084, 11.116, -0.084], [-0.072, -0.084, 11.468]], "sites_fractional": [["Al", 0.7899, 0.3785, 0.1863], ["Dy", 0.4774, 0.853, 0.3777], ["Al", 0.3277, 0.1267, 0.5828], ["Dy", 0.6712, 0.8164, 0.8211], ["Dy", 0.4479, 0.0446, 0.0236], ["O", 0.411, 0.8474, 0.016], ["O", 0.6008, 0.8877, 0.2321], ["Dy", 0.5266, 0.3509, 0.0048], ["O", 0.3994, 0.2553, 0.6493], ["O", 0.3817, 0.6765, 0.2712], ["O", 0.1431, 0.3914, 0.9483], ["O", 0.0839, 0.0448, 0.3521], ["O", 0.8634, 0.4182, 0.0594], ["Dy", 0.5184, 0.1417, 0.7678], ["O", 0.085, 0.9265, 0.8931], ["O", 0.2883, 0.7082, 0.8156], ["O", 0.1033, 0.1639, 0.8512], ["O", 0.59, 0.9585, 0.4945], ["Dy", 0.7457, 0.5809, 0.0192], ["O", 0.4954, 0.5486, 0.618], ["Dy", 0.7557, 0.0467, 0.9676], ["O", 0.1021, 0.6639, 0.9642], ["Al", 0.0542, 0.6585, 0.1079], ["O", 0.5499, 0.5698, 0.9761], ["Dy", 0.3298, 0.8376, 0.6731], ["O", 0.6829, 0.652, 0.1921], ["Dy", 0.0463, 0.0363, 0.6957], ["Dy", 0.6477, 0.0944, 0.2381], ["O", 0.1451, 0.402, 0.6847], ["O", 0.2217, 0.2373, 0.2492], ["O", 0.9363, 0.9343, 0.573], ["O", 0.8335, 0.9187, 0.8403], ["O", 0.24, 0.0219, 0.0457], ["Dy", 0.2542, 0.2819, 0.7932], ["O", 0.1572, 0.7743, 0.1574], ["Dy", 0.5257, 0.731, 0.1069], ["Dy", 0.778, 0.8776, 0.495], ["Dy", 0.2488, 0.0438, 0.243], ["O", 0.8906, 0.8111, 0.3596], ["O", 0.8103, 0.0082, 0.152], ["Dy", 0.7663, 0.2912, 0.7357], ["O", 0.7867, 0.6479, 0.8446], ["O", 0.9968, 0.298, 0.3476], ["O", 0.9381, 0.2365, 0.6053], ["O", 0.7758, 0.0829, 0.4206], ["Dy", 0.2295, 0.8193, 0.976], ["Dy", 0.8428, 0.5855, 0.6686], ["Dy", 0.7902, 0.8166, 0.1925], ["O", 0.3944, 0.0202, 0.6705], ["O", 0.6824, 0.7932, 0.0122], ["Dy", 0.0697, 0.8713, 0.4493], ["O", 0.6106, 0.1599, 0.061], ["O", 0.2123, 0.4288, 0.4122], ["Dy", 0.0409, 0.5086, 0.371], ["O", 0.3262, 0.1452, 0.4316], ["O", 0.6455, 0.4173, 0.153], ["O", 0.5891, 0.9985, 0.8758], ["O", 0.7919, 0.2363, 0.2442], ["O", 0.7159, 0.734, 0.625], ["Dy", 0.4539, 0.5893, 0.8101], ["Dy", 0.8328, 0.301, 0.4452], ["Dy", 0.3478, 0.5693, 0.4416], ["O", 0.2845, 0.8849, 0.3426], ["O", 0.0903, 0.5308, 0.1849], ["O", 0.1575, 0.68, 0.3929], ["O", 0.9101, 0.7059, 0.0797], ["Al", 0.6418, 0.1052, 0.4924], ["Dy", 0.971, 0.3056, 0.9436], ["Dy", 0.1502, 0.2386, 0.4398], ["Dy", 0.4147, 0.2732, 0.3014], ["O", 0.5119, 0.7624, 0.7244], ["O", 0.7269, 0.4174, 0.5776], ["O", 0.0059, 0.6628, 0.7338], ["O", 0.5993, 0.3339, 0.8146], ["O", 0.4397, 0.0902, 0.2148], ["O", 0.1644, 0.9056, 0.6129], ["O", 0.4019, 0.1963, 0.9108], ["O", 0.9181, 0.4151, 0.7763], ["O", 0.0247, 0.1486, 0.0702], ["Dy", 0.9491, 0.7692, 0.8799], ["Al", 0.5573, 0.6977, 0.5848], ["Al", 0.0018, 0.3755, 0.65], ["Dy", 0.6437, 0.5364, 0.3297], ["O", 0.4821, 0.4395, 0.3982], ["O", 0.8325, 0.1886, 0.8754], ["O", 0.6486, 0.1768, 0.6271], ["O", 0.4013, 0.7454, 0.5256], ["O", 0.3899, 0.3732, 0.1348], ["O", 0.9555, 0.4729, 0.5386], ["Dy", 0.9464, 0.124, 0.2409], ["Al", 0.2426, 0.7453, 0.2815], ["O", 0.3309, 0.4568, 0.8351], ["Al", 0.1119, 0.0669, 0.9697], ["Dy", 0.542, 0.3639, 0.5709], ["Dy", 0.206, 0.3839, 0.1269], ["Dy", 0.1561, 0.5523, 0.8161], ["O", 0.5823, 0.2172, 0.4022], ["O", 0.5977, 0.6992, 0.4314], ["O", 0.1829, 0.1571, 0.6201], ["O", 0.8207, 0.4638, 0.3198]]}, "run_times": ["r²SCAN and HSE06 on the channel's crystal in our DFT code (4 atoms): 11 s on 16 vCPUs (Intel Xeon).", "melt, quench and vibrations of the glass with PET-MAD, 6 runs (100 atoms): 2,158 to 2,478 s each on 4 vCPUs (AMD EPYC).", "r²SCAN relaxation of the glass in our DFT code, 6 runs (100 atoms): 211 to 619 s each on 16 vCPUs (AMD EPYC).", "levels of the glass in our DFT code, once with HSE06 and twice with dielectric-dependent PBE0, 6 runs (100 atoms): 226 to 355 s each on 16 vCPUs (AMD EPYC, Intel Xeon).", "melt and quench of the insulator on the channel with PET-MAD, 10 runs (287 atoms): 733 to 1,609 s each on 16 vCPUs (AMD EPYC, Intel Xeon).", "r²SCAN relaxation of the stack in our DFT code, 10 runs (377 atoms): 298 to 731 s each on 16 vCPUs (AMD EPYC, Intel Xeon)."]}